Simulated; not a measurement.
{"formula": "MnFe3As4", "space_group": "Pm", "property": "electric field gradients and quadrupole couplings", "method": {"name": "r²SCAN", "program": "dft", "known_error": "In our tests on 74 crystals, none a known magnet or with a U, 83 quadrupole couplings lay typically 10% from the measured ones, but small ones can be far off, and in four salts with nearly degenerate d orbitals Fe's Mössbauer splittings were mostly 1.6 to 3 times too large."}, "notes": ["The gradients are for atoms at rest. Vzz is the tensor's principal value of largest size. A coupling is the size of eQVzz/h, for the isotope's tabulated quadrupole moment Q (Stone, IAEA, INDC(NDS)-0833, 2021). A site's number counts its element's sites in the structure's order.", "At Mn, Fe1, Fe2 and Fe3, a coarser mesh of k-points may change the gradient by up to a quarter, or by 0.04 × 10²¹ V/m² where it is small.", "The gradients are those of the magnetic state, whose order, uneven filling of the orbitals or slight distortion can give a site a gradient or an asymmetry that the structure's symmetry forbids. Where it makes a site's atoms differ, the largest is given. An NQR line leaves out the hyperfine field of that order, which would split it.", "The remaining notes are on the crystal's structure and ground state.", "r²SCAN puts the magnetic metals Cr, Fe and Co too low in energy beside many of their compounds, so one that has been made can seem unstable, most of all where that element is among its competing phases.", "r²SCAN can give a metal moments that are too large, or that the real one lacks, and can choose the wrong order."], "caution": "Some of these results are doubtful; see the notes after them.", "structure": {"cell": {"a": 5.574, "b": 3.417, "c": 6.176, "beta": 89.96}, "sites": [["Mn", "1a", 0, 0, 0], ["Fe", "1a", 0.4981, 0, 0.9134], ["Fe", "1b", 0.4858, 0.5, 0.4984], ["Fe", "1b", 0.987, 0.5, 0.4144], ["As", "1a", 0.2046, 0, 0.6279], ["As", "1a", 0.6996, 0, 0.2873], ["As", "1b", 0.2899, 0.5, 0.1359], ["As", "1b", 0.7773, 0.5, 0.7778]], "relaxed_in": "r²SCAN", "starting_structure": "a guess, made by putting other elements into another crystal's structure, and relaxing or resizing it with learned potentials"}, "values": {"sites": {"Mn": {"Vzz_1e21_V_per_m2": -2.91, "asymmetry": 0.98, "isotope": "55Mn", "quadrupole_coupling_size_MHz": 23.2, "highest_NQR_line_MHz": 6.15}, "Fe1": {"Vzz_1e21_V_per_m2": -2.04, "asymmetry": 0.85}, "Fe2": {"Vzz_1e21_V_per_m2": -2.71, "asymmetry": 0.27}, "Fe3": {"Vzz_1e21_V_per_m2": -2.51, "asymmetry": 0.43}, "As1": {"Vzz_1e21_V_per_m2": -5.11, "asymmetry": 0.1, "Vzz_axis": "at 16° to its shortest bond (to Fe)", "isotope": "75As", "quadrupole_coupling_size_MHz": 38.4, "highest_NQR_line_MHz": 19.2}, "As2": {"Vzz_1e21_V_per_m2": -7.21, "asymmetry": 0.58, "Vzz_axis": "towards a neighbouring Mn", "isotope": "75As", "quadrupole_coupling_size_MHz": 54.2, "highest_NQR_line_MHz": 28.6}, "As3": {"Vzz_1e21_V_per_m2": -4.98, "asymmetry": 0.64, "Vzz_axis": "at 18° to its shortest bond (to Fe)", "isotope": "75As", "quadrupole_coupling_size_MHz": 37.4, "highest_NQR_line_MHz": 20.0}, "As4": {"Vzz_1e21_V_per_m2": -4.8, "asymmetry": 0.78, "Vzz_axis": "towards a neighbouring Fe", "isotope": "75As", "quadrupole_coupling_size_MHz": 36.1, "highest_NQR_line_MHz": 19.8}}}, "ground_state": {"method": "r²SCAN", "program": "dft", "energy_above_hull_meV_per_atom": 38, "magnetic_order": "ferrimagnetic"}, "notes_on_the_results": {"notes": ["By Löwdin's projections, As1's p orbital along the axis of Vzz holds 1.31 electrons, and the two across it 1.23 each on average; As2's p orbital along the axis of Vzz holds 1.32 electrons, and the two across it 1.22 each on average; As3's p orbital along the axis of Vzz holds 1.32 electrons, and the two across it 1.24 each on average. These counts move charge from anions to cations, so they compare only between sites with like neighbours, and to about 0.03 electron. In our tests an imbalance of under 0.2 electron followed the gradient poorly.", "Where the asymmetry is near 1, Vzz's sign and axis say little."]}, "run_times": {"this_property": ["r²SCAN single point with electric field gradients, 2 runs (8 atoms, spin-polarised): 3.0 min (1,568 k-points) and 6.6 min (3,366 k-points) on 16 vCPUs (AMD EPYC).", "r²SCAN single point (8 atoms, 720 k-points, spin-polarised): 1.8 min on 16 vCPUs (AMD EPYC).", "Together these used 3.1 vCPU-hours."]}}